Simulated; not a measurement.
{"material": "amorphous Ge₂₀Te₇₄Se₆", "nominal_atomic_percent": {"Ge": 20.0, "Se": 6.0, "Te": 74.0}, "how_its_cells_were_made": "A learned potential (a NEP) cooled 6 melts of about 100 atoms (starting temperature 1200 K) at 0.7 K/ps, under 0.3 GPa, and another, PET-MAD, annealed them. VASP, in r²SCAN+rVV10 without spin, then relaxed each glass's atoms and volume at 0 K. The melts were cooled under a load, which was chosen to bring six trial glasses near their measured densities. So fast a quench leaves more disorder than a real glass has, and the composition may really crystallise or unmix.", "cells": 6, "density": {"method": "The volume that VASP's r²SCAN+rVV10 gave after the learned potential's quench.", "known_error": "It was about 4% under the measured density in 32 chalcogenide glasses and films.", "g_per_cm3": 5.32}, "thermal_conductivity": {"method": "Calculated by the harmonic theory of Allen and Feldman, in r²SCAN+rVV10 without spin, by our plane-wave PAW DFT code. That relaxed each cell's atoms again at its volume, to 0.003 eV/Å, and found its force constants by perturbation theory, at 300 eV and Γ. They were interpolated to 4×4×4 wavevectors, with the long-ranged forces of the Born charges. Those forces are left out in cell 3, where the filled and empty levels at that k-point, which may be a defect's, lie within 0.5 eV, and the levels there are smeared by 0.05 eV. A mode's diffusivity sums its couplings to the others by the heat flux, and we gave that sum's delta function a Gaussian's standard deviation of 0.27 to 0.28 meV, which is four spacings of the lower half of the modes. The modes have Bose–Einstein statistics, and the structure is frozen at every temperature. Anharmonicity, the long free paths of sound waves, any electrons' heat and a film's interfaces are left out.", "known_error": "It usually reads low, and it failed its check on changes. For about 35 chalcogenide glasses and films at room temperature, it gave a median of about 0.75 of the measured value, and 0.6 to 1.15 for eight in ten. Most bulk selenides read about 0.7, as did Ge₂Sb₂Te₅, the best-measured film, while one laboratory's films and two Te-rich glasses mostly read high. It followed the changes among bulk Ge–Ga–Se glasses, but among like tellurides it did worse than assuming none. Other temperatures are unchecked, and many such glasses soften or crystallise below 600 K.", "numerical_tests": "In tests on about ten chalcogenide cells, another k-point moved the value at 300 K by up to 4%, and the recommended 500 eV by about 1% at most. Leaving out the Born charges' forces lowered it by 2 to 6%. VASP's force constants, with our own sum, gave 7% more in one cell. Twice the atoms moved GeSe₂'s by −1 ± 3%.", "cautions": ["Some of these results are doubtful; see the notes after them."], "at_300_k_w_per_m_k": 0.123, "its_standard_error_over_the_cells": 0.002, "by_cell_at_300_k_w_per_m_k": {"1": 0.124, "2": 0.127, "3": 0.114, "4": 0.12, "5": 0.124, "6": 0.129}, "thermal_diffusivity_at_300_k_mm2_per_s": 0.109, "by_temperature_w_per_m_k": {"100 K": 0.117, "150 K": 0.12, "200 K": 0.122, "250 K": 0.123, "300 K": 0.123, "400 K": 0.123, "500 K": 0.123, "600 K": 0.124}, "notes_on_the_results": {"cautions": ["In cells 5 and 6, some interpolated modes away from Γ are imaginary, and are left out."]}}, "minimum_thermal_conductivity": {"method": "Cahill and Pohl's formula, for comparison, with the speeds of sound from Voigt's averages of VASP's r²SCAN+rVV10 elastic constants. For those a learned potential proposed how the ions follow a strain.", "known_error": "It reads high. For about 35 chalcogenides, the value at 300 K was a median 1.3 times the measured one, and 1.1 to 2.1 for eight in ten. Such cells' Young's moduli average about 14% under the measured ones, so the speeds are probably a little low.", "longitudinal_and_transverse_speeds_km_per_s": [2.12, 1.14], "at_300_k_w_per_m_k": 0.22, "at_high_temperature_w_per_m_k": 0.23}, "thermodynamics": {"method": "Our harmonic sums over the same r²SCAN+rVV10 modes of our DFT code, at constant volume.", "known_error": "They weren't checked against measurements. They leave out anharmonicity, expansion, the glass transition and the configurational entropy.", "heat_capacity_j_per_g_k": {"100 K": 0.175, "150 K": 0.196, "200 K": 0.205, "250 K": 0.21, "300 K": 0.213, "400 K": 0.216, "500 K": 0.217, "600 K": 0.218}, "vibrational_entropy_at_300_k_j_per_k_and_mole_of_atoms": 48.3, "zero_point_energy_mev_per_atom": 19.7}, "vibrations": {"method": "Our sums over the same harmonic r²SCAN+rVV10 modes and Allen–Feldman diffusivities of our DFT code, with the cells pooled. A participation ratio is 1 where all atoms share a mode's energy equally.", "known_error": "They weren't checked against measurements. In four cells of various glasses, VASP's wavenumbers agreed within about 5 cm⁻¹ (root mean square). So small a cell describes the lowest band poorly, and overstates a localised mode's participation ratio.", "columns": ["per cent of the modes", "their mean diffusivity in mm²/s", "per cent of the conductivity at 300 K", "their mean participation ratio at Γ", "per cent of the infrared intensity at Γ, by the Born charges of cells 1, 2, 4, 5 and 6"], "by_wavenumber_per_cm": {"0 to 20": [4.0, 0.425, 16.0, 0.37, 1.8], "20 to 40": [12.6, 0.242, 28.9, 0.46, 4.6], "40 to 60": [15.8, 0.168, 25.0, 0.47, 7.8], "60 to 80": [16.0, 0.118, 17.8, 0.43, 10.0], "80 to 100": [10.0, 0.068, 6.4, 0.31, 7.7], "100 to 120": [4.1, 0.031, 1.2, 0.12, 10.4], "120 to 140": [6.0, 0.025, 1.4, 0.14, 9.9], "140 to 160": [7.5, 0.021, 1.4, 0.13, 9.1], "160 to 180": [6.6, 0.015, 0.9, 0.1, 6.2], "180 to 200": [2.8, 0.005, 0.1, 0.05, 5.1], "200 to 220": [5.9, 0.01, 0.5, 0.06, 10.6], "220 to 240": [4.7, 0.009, 0.4, 0.06, 7.6], "240 to 260": [2.3, 0.004, 0.1, 0.05, 5.8], "260 to 280": [1.5, 0.001, 0.0, 0.04, 2.7], "280 to 300": [0.3, 0.001, 0.0, 0.03, 0.7]}}, "dielectric_response": {"method": "Perturbation theory in r²SCAN+rVV10 by our DFT code, on one shifted k-point, with the ions' part from the harmonic modes at Γ. One soft mode can dominate that part in a cell, so these are medians over cells 1, 2, 4, 5 and 6.", "known_error": "These weren't checked against measurements, and defect levels in a quenched cell's gap can inflate them. In 99 chalcogenide cells the electronic constant was a median 6% above that of a method in VASP, and the static one 9%. In cells 1, 2, 4, 5 and 6, the program warned that the k-points may be too few for this response.", "electronic_dielectric_constant": 15.9, "static_dielectric_constant": 37.7, "mean_born_charges_e": {"Ge": 2.1, "Se": -1.79, "Te": -0.42}}, "run_times": ["r²SCAN+rVV10 relaxation, perturbation theory with a field and Allen–Feldman sums in our DFT code, 5 runs (100 atoms): 3,034 to 4,400 s each on 16 vCPUs (AMD EPYC).", "r²SCAN+rVV10 relaxation, perturbation theory and Allen–Feldman sums in our DFT code (100 atoms): 2,975 s on 16 vCPUs (AMD EPYC)."]}